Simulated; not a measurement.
{"formula": "LiNH2SO3", "space_group": "Pca2_1", "property": "electric field gradients and quadrupole couplings", "method": {"name": "r²SCAN", "program": "dft", "known_error": "In our tests on 74 crystals, 83 quadrupole couplings of various elements lay typically 10% from the measured ones, and within 25% four times in five, though small ones can be far off."}, "notes": ["The gradients are for atoms at rest. Vzz is the tensor's principal value of largest size. A coupling is the size of eQVzz/h, for the isotope's tabulated quadrupole moment Q (Stone, IAEA, INDC(NDS)-0833, 2021). A site's number counts its element's sites in the structure's order.", "Our tests had no ²H, and no ¹⁴N in a molecule. Where water or a CH₃, NH₃ or NH₄ group turns, a measured coupling is an average, and can be far smaller.", "The remaining notes are on the crystal's structure and ground state.", "The gap in r²SCAN is typically 20 to 30% too narrow, by our tests."], "caution": "Some of these results are doubtful; see the notes after them.", "values": {"sites": {"Li1": {"Vzz_1e21_V_per_m2": -0.027, "asymmetry": 0.51, "isotope": "7Li", "quadrupole_coupling_size_MHz": 0.026, "highest_NQR_line_MHz": 0.014}, "Li2": {"Vzz_1e21_V_per_m2": -0.041, "asymmetry": 0.34, "isotope": "7Li", "quadrupole_coupling_size_MHz": 0.039, "highest_NQR_line_MHz": 0.02}, "N1": {"Vzz_1e21_V_per_m2": -9.1, "asymmetry": 0.41, "Vzz_axis": "at 68° to the line to its nearest atom, an H", "isotope": "14N", "quadrupole_coupling_size_MHz": 4.5, "highest_NQR_line_MHz": 3.83}, "N2": {"Vzz_1e21_V_per_m2": -9.21, "asymmetry": 0.4, "Vzz_axis": "at 70° to the line to its nearest atom, an H", "isotope": "14N", "quadrupole_coupling_size_MHz": 4.55, "highest_NQR_line_MHz": 3.87}, "H1": {"Vzz_1e21_V_per_m2": 3.28, "asymmetry": 0.16, "isotope": "2H", "quadrupole_coupling_size_MHz": 0.227, "highest_NQR_line_MHz": 0.179}, "H2": {"Vzz_1e21_V_per_m2": 3.44, "asymmetry": 0.15, "isotope": "2H", "quadrupole_coupling_size_MHz": 0.238, "highest_NQR_line_MHz": 0.187}, "H3": {"Vzz_1e21_V_per_m2": 3.43, "asymmetry": 0.15, "isotope": "2H", "quadrupole_coupling_size_MHz": 0.237, "highest_NQR_line_MHz": 0.187}, "H4": {"Vzz_1e21_V_per_m2": 3.42, "asymmetry": 0.17, "isotope": "2H", "quadrupole_coupling_size_MHz": 0.236, "highest_NQR_line_MHz": 0.187}, "S1": {"Vzz_1e21_V_per_m2": -1.44, "asymmetry": 0.85, "isotope": "33S", "quadrupole_coupling_size_MHz": 2.42, "highest_NQR_line_MHz": 1.35}, "S2": {"Vzz_1e21_V_per_m2": -1.43, "asymmetry": 0.76, "isotope": "33S", "quadrupole_coupling_size_MHz": 2.41, "highest_NQR_line_MHz": 1.31}, "O1": {"Vzz_1e21_V_per_m2": 13.0, "asymmetry": 0.13, "isotope": "17O", "quadrupole_coupling_size_MHz": 8.05, "highest_NQR_line_MHz": 2.41}, "O2": {"Vzz_1e21_V_per_m2": 13.1, "asymmetry": 0.1, "isotope": "17O", "quadrupole_coupling_size_MHz": 8.14, "highest_NQR_line_MHz": 2.44}, "O3": {"Vzz_1e21_V_per_m2": 13.4, "asymmetry": 0.1, "isotope": "17O", "quadrupole_coupling_size_MHz": 8.27, "highest_NQR_line_MHz": 2.48}, "O4": {"Vzz_1e21_V_per_m2": 13.4, "asymmetry": 0.09, "isotope": "17O", "quadrupole_coupling_size_MHz": 8.3, "highest_NQR_line_MHz": 2.49}, "O5": {"Vzz_1e21_V_per_m2": 13.1, "asymmetry": 0.05, "isotope": "17O", "quadrupole_coupling_size_MHz": 8.13, "highest_NQR_line_MHz": 2.44}, "O6": {"Vzz_1e21_V_per_m2": 13.0, "asymmetry": 0.12, "isotope": "17O", "quadrupole_coupling_size_MHz": 8.04, "highest_NQR_line_MHz": 2.4}}}, "structure": {"cell": {"a": 16.31, "b": 5.026, "c": 8.28}, "sites": [["Li", "4a", 0.0932, 0.0584, 0], ["Li", "4a", 0.1559, 0.5495, 0.2062], ["N", "4a", 0.087, 0.4756, 0.7105], ["N", "4a", 0.1663, 0.9859, 0.4907], ["H", "4a", 0.0305, 0.5165, 0.7575], ["H", "4a", 0.0944, 0.5701, 0.6026], ["H", "4a", 0.159, 0.0808, 0.5984], ["H", "4a", 0.2219, 0.0247, 0.4402], ["S", "4a", 0.0909, 0.051, 0.3674], ["S", "4a", 0.1597, 0.5591, 0.8366], ["O", "4a", 0.0191, 0.9409, 0.446], ["O", "4a", 0.0821, 0.3371, 0.3359], ["O", "4a", 0.1144, 0.9116, 0.2176], ["O", "4a", 0.1372, 0.4186, 0.9865], ["O", "4a", 0.1621, 0.8471, 0.8638], ["O", "4a", 0.2347, 0.4606, 0.7636]], "relaxed_in": "r²SCAN", "starting_structure": "a measured one from the Crystallography Open Database"}, "ground_state": {"method": "r²SCAN", "program": "dft", "energy_above_hull_meV_per_atom": 78, "magnetic_order": "none"}, "notes_on_the_results": {"notes": ["By Löwdin's projections, N1's p orbital along the axis of Vzz holds 1.77 electrons, and the two across it 1.29 each on average; N2's p orbital along the axis of Vzz holds 1.78 electrons, and the two across it 1.29 each on average. These counts move charge from anions to cations, so they compare only between sites with like neighbours, and to about 0.03 electron. In our tests such counts followed large changes of a gradient, but not always those of about 10%.", "Where the asymmetry is near 1, Vzz's sign and axis say little."]}, "run_times": {"this_property": ["r²SCAN single point with electric field gradients (64 atoms, 64 k-points): 19 s on 16 vCPUs (AMD EPYC).", "r²SCAN single point (64 atoms, 64 k-points): 44 s on 16 vCPUs (AMD EPYC).", "Together these used 17 vCPU-minutes."]}}